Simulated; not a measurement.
{"formula": "ScNb2Fe9", "space_group": "R-3m", "property": "electric field gradients and quadrupole couplings", "method": {"name": "r²SCAN", "program": "dft", "known_error": "In our tests on 74 crystals, none a known magnet or with a U, 83 quadrupole couplings lay typically 10% from the measured ones, but small ones can be far off, and in four salts with nearly degenerate d orbitals Fe's Mössbauer splittings were mostly 1.6 to 3 times too large."}, "notes": ["The gradients are for atoms at rest. Vzz is the tensor's principal value of largest size. A coupling is the size of eQVzz/h, for the isotope's tabulated quadrupole moment Q (Stone, IAEA, INDC(NDS)-0833, 2021). A site's number counts its element's sites in the structure's order.", "At Sc, Fe1, Fe2 and Fe3, a coarser mesh of k-points may change the gradient by up to a quarter, or by 0.04 × 10²¹ V/m² where it is small.", "The gradients are those of the magnetic state, whose order, uneven filling of the orbitals or slight distortion can give a site a gradient or an asymmetry that the structure's symmetry forbids. Where it makes a site's atoms differ, the largest is given. An NQR line leaves out the hyperfine field of that order, which would split it.", "The remaining notes are on the crystal's structure and ground state.", "r²SCAN puts the magnetic metals Cr, Fe and Co too low in energy beside many of their compounds, so one that has been made can seem unstable, most of all where that element is among its competing phases.", "r²SCAN can give a metal moments that are too large, or that the real one lacks, and can choose the wrong order."], "structure": {"cell": {"a": 4.889, "c": 23.661}, "sites": [["Sc", "3a", 0, 0, 0], ["Nb", "6c", 0, 0, 0.1431], ["Fe", "3b", 0, 0, 0.5], ["Fe", "6c", 0, 0, 0.3331], ["Fe", "18h", 0.1655, 0.8345, 0.2484]], "relaxed_in": "r²SCAN", "starting_structure": "a calculated one from the Alexandria database"}, "values": {"sites": {"Sc": {"Vzz_1e21_V_per_m2": 2.63, "asymmetry": 0.0, "isotope": "45Sc", "quadrupole_coupling_size_MHz": 14.0, "highest_NQR_line_MHz": 3.0}, "Nb": {"Vzz_1e21_V_per_m2": 2.07, "asymmetry": 0.0, "Vzz_axis": "along c", "isotope": "93Nb", "quadrupole_coupling_size_MHz": 16.0, "highest_NQR_line_MHz": 2.67}, "Fe1": {"Vzz_1e21_V_per_m2": -5.89, "asymmetry": 0.0}, "Fe2": {"Vzz_1e21_V_per_m2": -5.78, "asymmetry": 0.0}, "Fe3": {"Vzz_1e21_V_per_m2": -5.28, "asymmetry": 0.73}}}, "ground_state": {"method": "r²SCAN", "program": "dft", "energy_above_hull_meV_per_atom": 35, "magnetic_order": "ferrimagnetic"}, "notes_on_the_results": {"notes": ["By Löwdin's projections, Nb's d orbitals hold 4.37 electrons, and dxy + dx²−y² − (dxz + dyz)/2 − dz² is +0.01, with z along the axis of Vzz. These counts move charge from anions to cations, so they compare only between sites with like neighbours, and to about 0.03 electron. A positive imbalance makes Vzz more positive, but uneven p orbitals, which aren't counted, often outweigh it."]}, "run_times": {"this_property": ["r²SCAN single point with electric field gradients, 2 runs (12 atoms, spin-polarised): 25 s (500 k-points) and 59 s (1,323 k-points) on 16 vCPUs (AMD EPYC).", "r²SCAN single point (12 atoms, 500 k-points, spin-polarised): 33 s on 16 vCPUs (AMD EPYC).", "Together these used 31 vCPU-minutes."]}}